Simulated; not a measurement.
{"formula": "NbNi6Sb", "space_group": "Pmm2", "property": "electric field gradients and quadrupole couplings", "method": {"name": "r²SCAN", "program": "our DFT code", "known_error": "In our tests on 74 crystals, 83 quadrupole couplings of various elements lay typically 10% from the measured ones, and within 25% four times in five, though small ones can be far off."}, "notes": ["The gradients are for atoms at rest. Vzz is the tensor's principal value of largest size. A coupling is the size of eQVzz/h, for the isotope's tabulated quadrupole moment Q (Stone, IAEA, INDC(NDS)-0833, 2021). A site's number counts its element's sites in the structure's order.", "Spin–orbit coupling is left out, which can move the gradients at and beside Sb. In our tests it moved some heavy elements' by next to nothing, and Bi's in Bi₂Se₃ by over half.", "The gradient at Ni1, Ni2, Ni3 and Ni4 is less sure than the known error says. In our repeats of gradients over 0.3 × 10²¹ V/m² that passed our other checks, our DFT code's and VASP's sizes differed by over a quarter at 17 of 48 sites of Ni and 12 of 44 of Ir, against 4% of all others."], "caution": "Some of these results are doubtful; see the notes after them.", "structure": {"cell": {"a": 4.227, "b": 5.161, "c": 4.496}, "sites": [["Nb", "1a", 0, 0, 0], ["Ni", "1b", 0, 0.5, 0.0154], ["Ni", "1c", 0.5, 0, 0.6515], ["Ni", "2g", 0, 0.2507, 0.4936], ["Ni", "2h", 0.5, 0.2489, 0.1708], ["Sb", "1d", 0.5, 0.5, 0.6758]], "relaxed_in": "r²SCAN", "starting_structure": "a calculated one from the Open Quantum Materials Database"}, "values": {"sites": {"Nb": {"Vzz_1e21_V_per_m2": 3.75, "asymmetry": 0.5, "isotope": "93Nb", "quadrupole_coupling_size_MHz": 29.0, "highest_NQR_line_MHz": 4.74}, "Ni1": {"Vzz_1e21_V_per_m2": 6.08, "asymmetry": 0.45, "isotope": "61Ni", "quadrupole_coupling_size_MHz": 23.8, "highest_NQR_line_MHz": 12.3}, "Ni2": {"Vzz_1e21_V_per_m2": -0.18, "asymmetry": 0.59, "isotope": "61Ni", "quadrupole_coupling_size_MHz": 0.714, "highest_NQR_line_MHz": 0.377}, "Ni3": {"Vzz_1e21_V_per_m2": 1.96, "asymmetry": 0.17, "isotope": "61Ni", "quadrupole_coupling_size_MHz": 7.67, "highest_NQR_line_MHz": 3.85}, "Ni4": {"Vzz_1e21_V_per_m2": -1.56, "asymmetry": 0.27, "isotope": "61Ni", "quadrupole_coupling_size_MHz": 6.1, "highest_NQR_line_MHz": 3.09}, "Sb": {"Vzz_1e21_V_per_m2": 1.5, "asymmetry": 0.34, "Vzz_axis": "along b (towards a neighbouring Ni)", "isotope": "121Sb", "quadrupole_coupling_size_MHz": 19.7, "highest_NQR_line_MHz": 5.78}}}, "ground_state": {"method": "r²SCAN", "program": "our DFT code", "energy_above_hull_meV_per_atom": 58, "magnetic_order": "none"}, "notes_on_the_results": {"notes": ["By Löwdin's projections, Sb's p orbital along the axis of Vzz holds 1.20 electrons, and the two across it 1.24 each on average. These counts move charge from anions to cations, so they compare only between sites with like neighbours, and to about 0.03 electron. In our tests an imbalance of under 0.2 electron followed the gradient poorly.", "At Nb, Ni1, Ni2, Ni3 and Ni4, a coarser mesh of k-points may change the gradient by up to a quarter, or by 0.04 × 10²¹ V/m² where it is small."]}, "run_times": {"this_property": ["Our DFT code, r²SCAN single point with electric field gradients, 2 runs (8 atoms): 55 s (4,004 k-points) and 67 s (1,936 k-points) on 16 vCPUs.", "Our DFT code, r²SCAN single point (8 atoms, 896 k-points): 2.3 min on 4 vCPUs (Intel Xeon).", "Together these used 42 vCPU-minutes."]}}